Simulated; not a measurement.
{"formula": "Pd8PtSb2", "space_group": "C2/m", "property": "relaxed structure and formation energy", "method": {"name": "r²SCAN", "program": "dft", "known_error": "On alloys and other crystals with few anions or none in our tests, it missed measured formation enthalpies by 0.05 eV per atom and volumes by 1.5% on average. Its competing phases and elements may have used any of our builds. Put on one zero, their energies agreed within 0.13 meV per atom in nine of ten, but about one magnetic run in fifty ended in another state."}, "notes": ["A learned potential took the relaxation's first steps, and DFT finished it. No distortion of lower symmetry was looked for, except any that an order of spins or orbitals brings, so the crystal may be unstable against one.", "The values with spin–orbit coupling rest on a further run, with no atom moved. All the others leave it out.", "The hull is built from a list of measured and predicted phases of these elements, in the same method. Most of those were relaxed by a learned potential and then loosely by DFT, which in a few left the potential's cell as it was.", "In our tests the cohesive energies of 22 transition metals missed by 0.4 eV per atom on average, and a compound carries its elements' errors in proportion.", "The states at the Fermi level are averaged over about 0.1 eV.", "A label such as Pd1 counts that element's sites, in the structure's order.", "The formation energy is relative to fcc Pd (ferromagnetic in r²SCAN, unlike the real metal; the moments lower that metal by about 10 meV per Pd atom), fcc Pt and rhombohedral Sb."], "values": {"formation_energy_eV_per_atom": -0.276, "energy_above_hull_meV_per_atom": 52, "cohesive_energy_eV_per_atom": 4.24, "band_gap_eV": 0.0, "states_at_fermi_level_per_eV_per_atom": 0.6, "unenhanced_sommerfeld_coefficient_mJ_per_K2_per_mol_of_atoms": 1.42, "density_g_per_cm3": 12.04, "volume_Å3_per_atom": 16.18, "magnetic_order": "none", "formation_energy_with_spin_orbit_eV_per_atom": -0.27, "band_gap_with_spin_orbit_eV": 0.0, "states_at_fermi_level_with_spin_orbit_per_eV_per_atom": 0.58, "dimensions_of_bonding": 3, "is_polar": false, "nearest_neighbours_Å": {"Pd–Sb": 2.62, "Pd–Pt": 2.73}, "neighbours": {"Pd1": "3 Sb (2 at 2.67 and 1 at 3.32 Å), 8 Pd at 2.73 to 3.07 Å and 1 Pt at 2.76 Å", "Pd2": "3 Sb (1 at 2.62 and 2 at 2.74 Å), 1 Pt at 2.73 Å and 8 Pd at 2.78 to 2.96 Å [cuboctahedron]", "Pd3": "3 Sb (1 at 2.75 and 2 at 2.81 Å), 7 Pd at 2.81 to 2.96 Å and 2 Pt at 2.95 Å [cuboctahedron]", "Pd4": "1 Sb at 2.64 Å, 9 Pd at 2.73 to 3.07 Å and 2 Pt at 2.79 Å [cuboctahedron]", "Pt": "12 Pd at 2.73 to 2.95 Å [cuboctahedron]", "Sb": "10 Pd (9 at 2.62 to 2.81 and 1 at 3.32 Å)"}, "shortest_distances_of_other_pairs_Å": {"Sb–Sb": 3.57}, "lowest_mixture_of_other_formulas": [{"formula": "Pd5Sb", "space_group": "C2/m", "share_of_atoms": 0.497, "formation_energy_eV_per_atom": -0.315, "structure_is_by_analogy": true}, {"formula": "Pd20Sb7", "space_group": "R-3", "share_of_atoms": 0.382, "formation_energy_eV_per_atom": -0.439, "structure_is_from": "the Materials Project"}, {"formula": "PdPt3", "space_group": "Cmmm", "share_of_atoms": 0.121, "formation_energy_eV_per_atom": -0.03, "structure_is_from": "Alexandria"}], "energy_above_that_mixture_meV_per_atom": 52}, "structure": {"cell": {"a": 14.429, "b": 4.072, "c": 6.487, "beta": 110.96}, "sites": [["Pd", "4i", 0.0911, 0, 0.4532], ["Pd", "4i", 0.1732, 0, 0.9196], ["Pd", "4i", 0.348, 0, 0.7832], ["Pd", "4i", 0.4639, 0, 0.256], ["Pt", "2a", 0, 0, 0], ["Sb", "4i", 0.2958, 0, 0.3314]], "relaxed_in": "r²SCAN", "before_relaxation": {"source": "a calculated one from the Alexandria database", "space_group": "C2/m", "cell": {"a": 14.448, "b": 4.12, "c": 6.543, "beta": 110.7}, "sites": [["Pd", "4i", 0.0925, 0, 0.4522], ["Pd", "4i", 0.1738, 0, 0.9182], ["Pd", "4i", 0.3496, 0, 0.7876], ["Pd", "4i", 0.4632, 0, 0.2593], ["Pt", "2a", 0, 0, 0], ["Sb", "4i", 0.2931, 0, 0.3325]]}}, "notes_on_the_results": {"notes": ["Another structure of this formula, one from Alexandria in space group Immm, lies 31 meV per atom below the crystal. That structure has a formation energy of −0.307 eV per atom and 16.4 Å³ per atom, and is listed with 11 atoms in its primitive cell. On its own mesh of k-points, that structure's gap is zero in r²SCAN.", "No lower state came from starting with parallel or opposed spins."]}, "run_times": {"relaxation_and_ground_state": ["The learned potential PET-MAD, first guess at the structure, which DFT may not use (11 atoms): 9 s on 4 vCPUs (AMD EPYC).", "r²SCAN single point, 5 runs (11 atoms): from 19 s (192 k-points, light settings) to 30 s (240 k-points, light settings) on 4 vCPUs (Intel Xeon), summing to 2.1 min.", "r²SCAN single point, 8 runs: from 7 s (11 atoms, 200 k-points, spin-polarised, light settings) to 63 s (22 atoms, 120 k-points, spin-polarised, light settings) on 16 vCPUs, summing to 4.2 min.", "r²SCAN relaxation, 2 runs (11 atoms): 19 s (243 k-points, 4 steps) and 32 s (512 k-points, 5 steps) on 16 vCPUs (Intel Xeon).", "r²SCAN single point with band energies (11 atoms, 270 k-points, bands at 366 k-points): 25 s on 16 vCPUs (Intel Xeon).", "r²SCAN single point with density of states (11 atoms, 135 k-points, 1,080-point k-mesh for the density of states): 16 s on 16 vCPUs (Intel Xeon).", "r²SCAN+SOC single point with density of states (11 atoms, 135 k-points, 1,080-point k-mesh for the density of states): 78 s on 16 vCPUs (Intel Xeon).", "Together these used 2.0 vCPU-hours."]}}